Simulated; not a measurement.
{"formula": "Hf2PdPtSn2", "space_group": "Pm", "property": "refractive index and optical absorption", "method": {"name": "r²SCAN by independent particles, moved to HSE06's gap, without excitons, local fields, phonons or spin–orbit coupling", "program": "dft", "known_error": "In our tests on 54 crystals with direct gaps over 1.2 eV, it missed the refractive index measured below the gap by 3% on average, while Abbe numbers were about a quarter too high, and absorption near the edge was often only half the measured."}, "notes": ["If p, d or f levels of Pt form a band edge, spin–orbit coupling mixes them, which can brighten a weak or forbidden transition, though not one that parity forbids, and can shrink the spread between polarisations.", "The onsets share the error of HSE06's gap. In our tests on nine compounds of Pd, Pt or Ir without moments, none an oxide, fluoride or chloride, HSE06 missed the measured gap by 0.3 eV on average, either way.", "The remaining notes are on the crystal's structure and ground state.", "In an intermetallic compound, boride, carbide or silicide of a transition metal, the gap in r²SCAN can be too wide as well as too narrow."], "structure": {"cell": {"a": 7.759, "b": 4.479, "c": 14.855, "beta": 100.01}, "sites": [["Hf", "1a", 0, 0, 0], ["Hf", "1a", 0.2494, 0, 0.7495], ["Hf", "1a", 0.4985, 0, 0.4989], ["Hf", "1a", 0.7491, 0, 0.2496], ["Hf", "1b", 0.2476, 0.5, 0.2489], ["Hf", "1b", 0.4968, 0.5, 0.9987], ["Hf", "1b", 0.7471, 0.5, 0.7489], ["Hf", "1b", 0.9978, 0.5, 0.4989], ["Pd", "1a", 0.4358, 0, 0.3113], ["Pd", "1a", 0.6857, 0, 0.0618], ["Pd", "1a", 0.9357, 0, 0.8118], ["Pd", "1b", 0.9357, 0.5, 0.3115], ["Pt", "1a", 0.186, 0, 0.5619], ["Pt", "1b", 0.1862, 0.5, 0.062], ["Pt", "1b", 0.4358, 0.5, 0.8115], ["Pt", "1b", 0.6855, 0.5, 0.5617], ["Sn", "1a", 0.123, 0, 0.3729], ["Sn", "1a", 0.3764, 0, 0.1252], ["Sn", "1a", 0.6264, 0, 0.8754], ["Sn", "1a", 0.8739, 0, 0.6254], ["Sn", "1b", 0.1203, 0.5, 0.8734], ["Sn", "1b", 0.3728, 0.5, 0.6239], ["Sn", "1b", 0.6226, 0.5, 0.3727], ["Sn", "1b", 0.8708, 0.5, 0.1245]], "relaxed_in": "r²SCAN", "starting_structure": "a calculated one from the Open Quantum Materials Database"}, "values": {"refractive_index_at_long_wavelengths": 3.97, "electronic_permittivity": 15.7, "refractive_index_at_589_nm": 6.08, "refractive_index_at_589_nm_by_polarisation": {"nearly perpendicular to the bc plane": 6.01, "along b": 6.08, "at 4° from c": 6.16}, "birefringence_at_long_wavelengths": 0.002, "birefringence_at_589_nm": 0.142, "abbe_number": null, "onset_of_direct_absorption_at_1_per_μm_eV": 1.82, "onset_above_band_gap_eV": 1.05, "onset_of_direct_absorption_at_10_per_μm_eV": 2.04, "direct_absorption_at_589_nm_per_μm": 23, "efficiency_of_an_ideal_solar_cell_0.5_μm_thick_by_direct_absorption_percent": 9.9}, "ground_state": {"method": "r²SCAN", "program": "dft", "energy_above_hull_meV_per_atom": 1, "magnetic_order": "none"}, "notes_on_the_results": {"notes": ["Every transition is moved up by 0.13 eV, which makes the least direct gap 0.86 eV, as in HSE06. The band gap in HSE06 is 0.77 eV, and without phonons nothing is absorbed between the two.", "The transition across r²SCAN's least direct gap, at Γ, is weak: its Kane energy 2|p|²/m is 0.02 eV, as a mean over polarisations. That is summed over the 3 transitions within about 0.03 eV of the lowest. The first transition at that point whose mean Kane energy is 1 eV or more lies 1.11 eV higher.", "Direct absorption that is under 1 per μm, but can still matter in a thick piece, begins at the least direct gap of 0.86 eV.", "Some polarisation reaches 1 per μm at 1.77 eV, and at 1.88 eV all of them do, a spread of 0.11 eV. The first polarisation lies at 4° from a and the last nearly perpendicular to the ab plane, 83° apart.", "Up to 8 eV, the mean ε₂, smoothed by 0.1 eV, has peaks of 27 at 3.2 eV, 14 at 4.5 eV and 11 at 6.2 eV.", "Light of 589 nm lies above the direct gap, so the index there is the real part of a complex one, which we haven't tested and which can change fast with the wavelength. The mean index doesn't rise from 656 nm to 486, where it is 5.20 and 4.75, so it has no Abbe number.", "Sunlight (AM1.5G) offers 56.4 mA/cm² above the band gap of 0.77 eV, of which a film 500 nm thick on a mirror, with no reflection at its front, absorbs 23.2 by direct transitions. With only the radiative loss of a perfect absorber with that gap, a film's efficiency would be 9.9%."]}, "run_times": {"this_property": ["HSE06 single point with band energies (24 atoms, 32 k-points, bands at 3 k-points): 54 s on 32 vCPUs (AMD EPYC).", "r²SCAN single point with independent-particle optics (24 atoms, 70 k-points, 408 bands, k·p interpolation between the k-points): 5.3 min on 16 vCPUs (Intel Xeon).", "r²SCAN single point with independent-particle optics (24 atoms, 70 k-points, 1 k-point for the optics, 114 empty bands): 2.5 min on 16 vCPUs (Intel Xeon).", "Together these used 2.6 vCPU-hours."]}}